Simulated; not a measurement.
{"formula": "Mg2AsN3", "space_group": "Cmc2_1", "property": "Pockels effect", "method": {"name": "r²SCAN perturbation theory for χ⁽²⁾, the Raman tensors, the Born charges and the vibrations at Γ, in a clamped cell at 0 K and at low optical frequency", "program": "The DFT code, with our own scripts for combining those by Veithen, Gonze and Ghosez's formula", "known_error": "In our tests on ten bulk crystals with gaps over 1.5 eV in r²SCAN, a main entry was typically 16% from the measured one and 0.6 to 1.3 times it, but three or four times off against films of AlN and GaN, and other entries were rougher."}, "notes": ["r is in Voigt's notation, with x, y and z along a, b and c. Symmetry gives the entries that aren't listed, and all change sign in the inverted crystal.", "Each largest value is over all polarisations of the light and directions of the field. The field's sense, which isn't given, is the one that makes r positive, and its parts' signs follow that.", "A field E changes the refractive index n by −n³rE/2.", "The remaining notes are on the crystal's structure and ground state.", "The gap in r²SCAN is typically 20 to 30% too narrow, by our tests."], "caution": "Some of these results are doubtful; see the notes after them.", "structure": {"cell": {"a": 9.93, "b": 5.746, "c": 5.035}, "sites": [["Mg", "8b", 0.1661, 0.163, 0], ["As", "4a", 0, 0.3333, 0.5007], ["N", "4a", 0, 0.3676, 0.8676], ["N", "8b", 0.1494, 0.1884, 0.414]], "relaxed_in": "r²SCAN", "starting_structure": "a calculated one, made by putting other elements into a structure from the Materials Project or the Crystallography Open Database and relaxing it with the learned potential PET-OMat"}, "values": {"largest_r_pm_per_V": 1.56, "largest_n3r_pm_per_V": 15.4, "largest_n3r_over_the_permittivity_along_the_field_pm_per_V": 1.46, "of_the_largest_r": {"light_polarised": "along c", "field": "along c", "electrons_part_pm_per_V": -0.26, "ions_part_pm_per_V": 1.82, "clamped_permittivity_along_the_field": 10.6, "vibrations_that_give_most": [{"frequency_cm-1": 544, "part_pm_per_V": 0.7, "kinetic_energy": "81% on N and 11% on As"}, {"frequency_cm-1": 578, "part_pm_per_V": 0.48, "kinetic_energy": "91% on N"}, {"frequency_cm-1": 264, "part_pm_per_V": 0.39, "kinetic_energy": "55% on Mg and 40% on As"}]}, "r_pm_per_V": {"r33": 1.56, "r51": 0.13, "r42": 0.13, "r13": 0.12, "r23": 0.0}, "electrons_parts_pm_per_V": {"r33": -0.26, "r51": 0.49, "r42": 0.36, "r13": 0.52, "r23": 0.38}, "ions_parts_pm_per_V": {"r33": 1.82, "r51": -0.36, "r42": -0.23, "r13": -0.4, "r23": -0.38}, "refractive_indices_for_light_polarised": {"along a": 2.077, "along b": 2.075, "along c": 2.144}}, "ground_state": {"method": "r²SCAN", "program": "dft", "energy_above_hull_meV_per_atom": 0, "magnetic_order": "none"}, "notes_on_the_results": {"notes": ["The electrons' response keeps r²SCAN's own gap, which is about 3.4 eV on its k-mesh, though a mesh can miss the band edges. The cell is clamped, as above its acoustic resonances, so the part that a piezoelectric strain adds is left out.", "The product n³r is largest for about the same light and field as r.", "The ratio of n³r to the clamped permittivity along the field is largest for about the same light and field as r.", "The k-points, the basis and the real-space grids leave an error of up to about 9% of the largest entry of χ⁽²⁾ or of the Raman tensors. That is the program's own bound, whose part from the k-points was 2 to 25 times the true error in our tests."]}, "run_times": {"this_property": ["r²SCAN DFPT Raman tensors and χ⁽²⁾ with their ground state (12 atoms, 3×3×3 k-mesh, 6×6×6 k-mesh for the field's response in a reduced basis): 6.3 min on 16 vCPUs (AMD EPYC).", "r²SCAN DFPT Γ-point phonons, permittivity and Born charges with their ground state (12 atoms, 72 k-points, 288-point k-mesh for the field's response in a reduced basis): 7.2 min on 16 vCPUs (Intel Xeon).", "Together these used 3.6 vCPU-hours."]}}